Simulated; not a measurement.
{"formula": "RbVBr5", "space_group": "Imm2", "property": "relaxed structure and formation energy", "method": {"name": "r²SCAN+U+rVV10 (U = 1 eV on V)", "program": "dft", "known_error": "On oxides and halides with a U in our tests, it missed measured formation enthalpies by 0.03 eV per atom and volumes by 2% on average. Its competing phases and elements may have used any of our builds. Put on one zero, their energies agreed within 0.13 meV per atom in nine of ten, but about one magnetic run in fifty ended in another state."}, "notes": ["A learned potential took the relaxation's first steps, and DFT finished it. No distortion of lower symmetry was looked for, except any that an order of spins or orbitals brings, so the crystal may be unstable against one.", "The hull is built from a list of measured and predicted phases of these elements, in the same method. Most of those were relaxed by a learned potential and then loosely by DFT, which in a few left the potential's cell as it was.", "The energies of the metals with a U, and of O₂, F₂ and Cl₂, each have a shift that is fitted to measured formation enthalpies.", "A label such as Br1 counts that element's sites, in the structure's order.", "The formation energy is relative to bcc Rb, V's fitted energy and solid Br₂.", "Our list of phases has no other structure of this formula, so none was compared.", "In our tests on five chlorides and bromides, the gap in r²SCAN with a U was up to 1.5 eV too narrow.", "r²SCAN+U+rVV10 can choose the wrong magnetic order, or give one to a crystal that really has none.", "A U can give moments to a compound with one d electron that really has none, as it does the metal SrVO₃, and VO₂, whose ions really pair."], "caution": "Some of these results are doubtful; see the notes after them.", "values": {"formation_energy_eV_per_atom": -1.046, "energy_above_hull_meV_per_atom": 156, "band_gap_eV": 1.0, "gap_is_direct": false, "least_direct_gap_eV": 1.14, "density_g_per_cm3": 3.2, "volume_Å3_per_atom": 39.73, "magnetic_order": "ferromagnetic", "kind_of_order_is_decided_in_this_method": false, "net_moment_μB_per_formula_unit": 1.0, "dimensions_of_bonding": 3, "is_polar": true, "nearest_neighbours_Å": {"V–Br": 2.34, "Rb–Br": 3.32}, "neighbours": {"Rb": "6 Br (2 at 3.32, 2 at 3.46 and 2 at 3.84 Å)", "V": "5 Br (2 at 2.34, 1 at 2.41 and 2 at 2.46 Å) [VBr₅ trigonal bipyramid]", "Br1": "1 V at 2.41 Å and 2 Rb at 3.84 Å", "Br2": "1 V at 2.34 Å and 1 Rb at 3.46 Å", "Br3": "1 V at 2.46 Å and 1 Rb at 3.32 Å"}, "lowest_mixture_of_other_formulas": [{"formula": "VBr3", "space_group": "P-1", "share_of_atoms": 0.381, "formation_energy_eV_per_atom": -1.048, "structure_is_by_analogy": true}, {"formula": "Rb3V2Br9", "space_group": "P6_3/mmc", "share_of_atoms": 0.333, "formation_energy_eV_per_atom": -1.499, "structure_is_from": "the Materials Project"}, {"formula": "RbBr3", "space_group": "Pnma", "share_of_atoms": 0.286, "formation_energy_eV_per_atom": -1.063, "structure_is_by_analogy": true}], "energy_above_that_mixture_meV_per_atom": 156}, "structure": {"cell": {"a": 7.533, "b": 8.568, "c": 8.618}, "sites": [["Rb", "2a", 0, 0, 0], ["V", "2b", 0, 0.5, 0.3048], ["Br", "2b", 0, 0.5, 0.5839], ["Br", "4c", 0.239, 0, 0.6577], ["Br", "4d", 0, 0.2135, 0.3209]], "relaxed_in": "r²SCAN+U+rVV10 (U = 1 eV on V)", "before_relaxation": {"source": "a calculated one from the Alexandria database", "space_group": "Imm2", "cell": {"a": 7.853, "b": 9.062, "c": 9.043}, "sites": [["Rb", "2a", 0, 0, 0], ["V", "2b", 0, 0.5, 0.2932], ["Br", "2b", 0, 0.5, 0.5573], ["Br", "4c", 0.2415, 0, 0.6597], ["Br", "4d", 0, 0.2268, 0.3019]]}}, "notes_on_the_results": {"notes": ["The magnetic order is undecided, since the lowest states are too close to rank with confidence. The spins lie 7.1 Å or more apart and hardly couple, so they would be paramagnetic at all but the lowest temperatures.", "The gap depends on the order: in r²SCAN+U+rVV10 and on the same k-points, another state, with opposed spins and no net moment, has a gap that is 0.14 eV wider.", "Occupations of the d shells' natural orbitals, out of 1 for each spin, with U = 1 eV on V: V, majority 0.99, 0.44, 0.37, 0.32, 0.23 and minority 0.36, 0.26, 0.25, 0.16, 0.10.", "The electrons with a U may settle in several states, and this is the lowest that a search found in this cell.", "The band gap is indirect, from the zone-boundary point k = (0, 0, 1) to the zone-boundary point k = (0.5, 0.5, 0.5). Both edges of the gap belong to the majority spin. The least direct gap within one spin lies at a point near k = (0.22, 0, 0). Here k is in the reciprocal axes of the conventional cell."]}, "run_times": {"relaxation_and_ground_state": ["The learned potential PET-OMat, first guess at the structure, which DFT may not use (7 atoms): 11 s on 4 vCPUs (Intel Xeon).", "r²SCAN+U+rVV10 single point, 10 runs: from 7 s (7 atoms, 3×3×3 k-mesh, light settings) to 19 s (7 atoms, 3×3×3 k-mesh, spin-polarised) on 4 vCPUs (Intel Xeon), summing to 2.2 min.", "r²SCAN+U+rVV10 single point (28 atoms, 12 k-points, spin-polarised, light settings): 20 s on 16 vCPUs (Intel Xeon).", "r²SCAN+U+rVV10 search for the lowest filling of the orbitals, 2 runs (7 atoms, 2×2×2 k-mesh, spin-polarised, light settings): 22 s to 4.2 min each on 4 vCPUs (Intel Xeon).", "r²SCAN+U+rVV10 relaxation (7 atoms, 3×3×3 k-mesh, spin-polarised, 8 steps): 55 s on 4 vCPUs (Intel Xeon).", "r²SCAN+U+rVV10 relaxation, 4 runs (spin-polarised, 2 steps): from 17 s (7 atoms, 144 k-points) to 96 s (28 atoms, 64 k-points) on 16 vCPUs (Intel Xeon), summing to 2.9 min.", "r²SCAN+U+rVV10 single point with band energies, 2 runs (7 atoms, 256 k-points, spin-polarised): 20 s (bands at 16 k-points) and 30 s (bands at 107 k-points) on 16 vCPUs (Intel Xeon).", "Together these used 97 vCPU-minutes."]}}